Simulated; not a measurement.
{"formula": "Tl4HgCl4", "space_group": "I4/m", "property": "band gap", "method": {"name": "HSE06, without phonons or spin–orbit coupling, but for the values that name the coupling", "program": "dft", "known_error": "In our tests on ten halides of Tl or Pb, HSE06 without spin–orbit coupling missed the measured gap by 0.3 eV on average, either way."}, "notes": ["HSE06's band edges were sought on its k-mesh, at points where the ground state's bands lie at or near their edges, and where its own levels pointed to a narrower gap. So a place that symmetry doesn't fix is usually taken from those bands, and is only rough.", "The change that spin–orbit coupling makes to the gap is from HSE06 made self-consistent with it.", "In our tests on five halides of Tl or Pb, HSE06's gap with the coupling was 0.4 to 1.0 eV narrower than the measured one.", "Coordinates of k are in the reciprocal axes of the conventional cell."], "values": {"band_gap_eV": 2.63, "gap_type": "indirect", "valence_top_at": "zone-boundary point k = (0.5, 0.5, 0.5)", "conduction_bottom_at": "near k = (0.26, 0.36, 0.5)", "least_direct_gap_eV": 2.72, "least_direct_gap_at": "zone-boundary point k = (0.5, 0.5, 0.5)", "band_gap_with_spin_orbit_eV": 2.32, "least_direct_gap_with_spin_orbit_eV": 2.56}, "structure": {"cell": {"a": 9.983, "c": 6.253}, "sites": [["Tl", "8h", 0.1117, 0.3079, 0], ["Hg", "2a", 0, 0, 0], ["Cl", "8h", 0.1905, 0.5952, 0]], "relaxed_in": "r²SCAN+rVV10", "starting_structure": "a calculated one from the Alexandria database"}, "ground_state": {"method": "r²SCAN+rVV10", "program": "dft", "energy_above_hull_meV_per_atom": 116, "band_gap_eV": 2.25, "band_gap_with_spin_orbit_eV": 1.97, "magnetic_order": "none"}, "notes_on_the_results": {"notes": ["At their nearest, the two edges' k-points lie 0.18 Å⁻¹ apart."]}, "run_times": {"this_property": ["HSE06 single point with band energies, 2 runs (9 atoms): 18 s (3×3×3 k-mesh, bands at 3 k-points) and 26 s (45 k-points, bands at 4 k-points) on 16 vCPUs (Intel Xeon).", "HSE06+SOC single point with band energies (9 atoms, 3×3×3 k-mesh, bands at 3 k-points): 1.7 min on 16 vCPUs (Intel Xeon).", "Together these used 39 vCPU-minutes."]}}